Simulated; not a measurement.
{"formula": "Bi5Se8", "space_group": "F-43m", "property": "phonon-limited electrical resistivity", "method": {"name": "An attempt at harmonic phonons and their coupling to the electrons by linear response in PBEsol, with spin–orbit coupling, and then at the Boltzmann equation, whose result our own script scales to the converged plasma energy", "program": "dft"}, "notes": ["The second relaxation and the linear response have no dispersion forces.", "The second relaxation has no spin–orbit coupling.", "It's in PBEsol since we don't run r²SCAN's linear response with spin–orbit coupling."], "caution": "Some of these results are doubtful; see the notes after them.", "values": {"resistivity_300K_microohm_cm": null}, "structure": {"cell": {"a": 11.97}, "sites": [["Bi", "4a", 0, 0, 0], ["Bi", "16e", 0.3839, 0.3839, 0.3839], ["Se", "16e", 0.1309, 0.1309, 0.1309], ["Se", "16e", 0.6215, 0.6215, 0.6215]], "relaxed_in": "r²SCAN+rVV10", "starting_structure": "a calculated one from the Alexandria database"}, "ground_state": {"method": "r²SCAN+rVV10", "program": "dft", "energy_above_hull_meV_per_atom": 115, "magnetic_order": "none"}, "notes_on_the_results": {"notes": ["No value is given. It is a semimetal or a poor metal, with a plasma energy of 1.0 eV in PBEsol, whose few carriers depend too much on the functional and the mesh.", "Its electrons' mean free path would be only a few atomic spacings, where the Boltzmann equation fails. The run's numbers follow all the same. They may be far off.", "The DFT code relaxed the crystal again in PBEsol, where its volume is 0.5% smaller. Linear response gave its harmonic phonons and their coupling to the electrons, with spin–orbit coupling, on a mesh that stands for a supercell 12 Å wide. The electrons' smearing of 0.4 eV, with which the phonons were calculated, can hide a weak charge-density wave. For the sums over the Fermi surface, the phonons and their coupling were interpolated onto a much denser mesh.", "By the Boltzmann equation, phonons give a perfect crystal 2182 μΩ cm at 300 K.", "Carriers, in PBEsol: a plasma energy of 1.01 eV, 0.71 states per eV per atom at the Fermi level, and a root mean square speed of 0.13 × 10⁶ m/s. The density of states is averaged over much less than 0.1 eV, and a mean over that range differs from it.", "Scattering: λ = 1.93, and λ_tr = 2.08 with each collision counted by how much it turns the current. Half of λ_tr comes from phonons under 2.6 meV. Phonons this soft may be real, or too soft. In our test, r²SCAN gave Cd such phonons, and two to three times its measured resistivity. The lifetime, by Drude's formula, is 2.21 fs.", "In μΩ cm, the resistivity is 1207 λ_tr over the square of the plasma energy in eV, times 0.99 for how fully 300 K excites the phonons, and times 0.89 for the rest: the current favours the states that scatter least, and the bands change within kT of the Fermi level. With only the temperature and the phonons' excitation changed, as in Ziman's formula, it rises by 0.339% per K at 300 K, and falls to 509 μΩ cm at 77 K, where that formula errs high. Half of the resistivity at 77 K comes from phonons under 2.4 meV.", "The mean free path, weighted by the current, is 0.418 nm. That is so short that a real crystal's resistivity would begin to saturate, below this value. A square wire 8 nm wide along an edge of the cubic cell would have 2271 μΩ cm, if its walls scatter every electron diffusely. Wires in other directions may differ: in our two tests on cubic metals, they gave up to 7% more in NiAl, and about twice as much in ReO₃.", "By Drude's formula, the resistivity is scaled from the plasma energy on the Fermi surface's mesh to the converged one. The mean free path isn't scaled, and its change with the mesh isn't given. With an eighth of the points on the mesh for the Fermi surface, the resistivity comes out 2% lower, and the wire's differs by 1%. The full mesh's density of states is within 3% of the converged one. The phonons' own mesh wasn't refined. At q = (0.5, 0.5, 0.5) in the reciprocal axes of the cell that is given, where a distortion would double the primitive cell, the phonons are merely interpolated, so an instability there could be missed. Correcting the interpolated phonons on a finer mesh of k-points moves λ by an estimated 38%, so it is rougher than usual.", "Its λ is over 1.3, and one so large is often overstated. In our test, three compounds with one got about two to three times the λ that measurements give. The resistivity rises with λ. The Fermi level lies on a narrow peak, where the density of states is 64% above its mean over about 0.2 eV either way. The smeared phonons don't feel that peak, and scattering would wash it out, so λ may be too high."], "on_the_method": {"known_error": "In our tests on 16 heavy metals it gave 0.6 to 1.3 times the measured resistivities, and typically 0.85 times. Those runs had passed the checks that this one failed."}}, "run_times": {"this_property": ["PBEsol single point, 2 runs (13 atoms): 9 s (3×3×3 k-mesh) and 25 s (6×6×6 k-mesh) on 4 vCPUs (Intel Xeon).", "PBEsol relaxation (13 atoms, 5×5×5 k-mesh, 5 steps): 37 s on 4 vCPUs (Intel Xeon).", "PBEsol+SOC DFPT electron–phonon coupling with its ground state, Boltzmann resistivity and Eliashberg equations (13 atoms, 108 k-points, 4-point q-mesh, 2,048-point fine k- and q-mesh): 94 min on 60 vCPUs (Intel Xeon).", "Together these used 94 vCPU-hours."]}}